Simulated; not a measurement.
{"formula": "ZnO", "space_group": "Pnma", "property": "relaxed structure and formation energy", "method": {"name": "r²SCAN", "program": "dft", "known_error": "On oxides and halides in our tests, it missed measured formation enthalpies by 0.07 eV per atom and volumes by 1% on average. Its competing phases and elements may have used any of our builds. Put on one zero, their energies agreed within 0.13 meV per atom in nine of ten, but about one magnetic run in fifty ended in another state."}, "notes": ["A learned potential took the relaxation's first steps, and DFT finished it. No distortion of lower symmetry was looked for, except any that an order of spins or orbitals brings, so the crystal may be unstable against one.", "The hull is built from a list of measured and predicted phases of these elements, in the same method. Most of those were relaxed by a learned potential and then loosely by DFT, which in a few left the potential's cell as it was.", "A label such as Zn1 counts that element's sites, in the structure's order.", "The formation energy is relative to hcp Zn and O₂ molecules.", "The gap of an oxide of Zn, Cd, In or tetravalent Sn in r²SCAN is often half the real one."], "values": {"formation_energy_eV_per_atom": -1.588, "energy_above_hull_meV_per_atom": 48, "cohesive_energy_eV_per_atom": 3.74, "band_gap_eV": 1.28, "gap_is_direct": true, "least_direct_gap_eV": 1.28, "density_g_per_cm3": 5.6, "volume_Å3_per_atom": 12.07, "magnetic_order": "none", "dimensions_of_bonding": 3, "is_polar": false, "nearest_neighbours_Å": {"Zn–O": 1.94}, "neighbours": {"Zn1": "4 O (3 at 1.94 and 1 at 2.16 Å) [ZnO₄, with angles of 91, 105, 117 and 120°]", "Zn2": "4 O (1 at 1.94, 2 at 1.98 and 1 at 1.99 Å) [ZnO₄ tetrahedron, angles 106 to 113°]", "O1": "4 Zn (3 at 1.94 and 1 at 2.16 Å)", "O2": "4 Zn (1 at 1.94, 2 at 1.98 and 1 at 1.99 Å)"}, "shortest_distances_of_other_pairs_Å": {"Zn–Zn": 2.88}, "lowest_mixture_of_other_formulas": [{"formula": "ZnO2", "space_group": "Pa-3", "share_of_atoms": 0.75, "formation_energy_eV_per_atom": -0.887, "structure_is_from": "the Materials Project"}, {"formula": "Zn", "share_of_atoms": 0.25}], "energy_above_that_mixture_meV_per_atom": -923}, "measured": ["Measured on ZnO (phase not stated): band gap 3.4 eV (intrinsic, undoped).", "Measured on ZnO (wurtzite, P63mc): band gap 3.2 eV.", "Measured on ZnO (wurtzite, P63mc): band gap 3.35 eV (300 K, direct).", "Measured on ZnO (P63mc): band gap 3.2 eV (300 K).", "Measured on ZnO (P63mc): band gap 3.4 eV.", "Measured on ZnO (P63mc): cohesive energy 728.18 kJ/mol (standard enthalpy of atomisation at 298 K).", "Measured on ZnO (wurtzite, P63mc): cohesive energy 3.76 eV per atom.", "Measured on ZnO (hexagonal (6mm), P63mc): density 5.68 g/cm³ (single crystal).", "Measured on ZnO (zincite, P63mc): density 5.6 g/cm³.", "Measured on ZnO (P63mc): density 5.6 g/cm³ (pigment).", "Measured on ZnO (wurtzite, P63mc): formation enthalpy -350.5 kJ/mol (298.15 K).", "Measured on ZnO (hexagonal, P63mc): formation enthalpy -350.5 kJ/mol (298 K).", "Measured on ZnO (zincite, P63mc): formation enthalpy -348.3 kJ/mol (298 K).", "Measured on ZnO (P63mc): volume 11.90 Å³/atom (293 K, diffraction).", "Measured on ZnO (P63mc): volume 11.80 Å³/atom (diffraction).", "Measured on ZnO (P63mc): volume 11.90 Å³/atom (298 K, diffraction)."], "structure": {"cell": {"a": 11.366, "b": 3.294, "c": 5.156}, "sites": [["Zn", "4c", 0.0451, 0.25, 0.206], ["Zn", "4c", 0.2088, 0.25, 0.6845], ["O", "4c", 0.0443, 0.25, 0.7865], ["O", "4c", 0.2103, 0.25, 0.299]], "relaxed_in": "r²SCAN", "before_relaxation": {"source": "a calculated one from the Alexandria database", "space_group": "Pnma", "cell": {"a": 11.495, "b": 3.337, "c": 5.328}, "sites": [["Zn", "4c", 0.0459, 0.25, 0.2008], ["Zn", "4c", 0.2085, 0.25, 0.6816], ["O", "4c", 0.0448, 0.25, 0.7916], ["O", "4c", 0.2105, 0.25, 0.3027]]}}, "notes_on_the_results": {"notes": ["Through its 4 O, Zn1 shares edges with 2 Zn, and corners with 8 Zn (Zn–O–Zn 104 to 121°). Through its 4 O, Zn2 shares corners with 12 Zn (Zn–O–Zn 104 to 121°).", "The crystal lies 48 meV per atom above another structure of this formula, a measured one (COD 2300450) in space group P6_3mc. That structure has a formation energy of −1.636 eV per atom and 11.8 Å³ per atom, and is listed with 4 atoms in its primitive cell. On its own mesh of k-points, that structure's gap is 1.2 eV in r²SCAN.", "No moments survive from a start with parallel spins.", "The band gap is direct, at Γ."]}, "run_times": {"relaxation_and_ground_state": ["The learned potential PET-MAD, first guess at the structure, which DFT may not use (16 atoms): 12 s on 4 vCPUs (AMD EPYC).", "r²SCAN single point, 2 runs (16 atoms): 12 s (48 k-points, spin-polarised) and 14 s (216 k-points) on 4 vCPUs (AMD EPYC).", "r²SCAN relaxation (16 atoms, 48 k-points, 4 steps): 12 s on 4 vCPUs (AMD EPYC).", "r²SCAN single point with band energies (16 atoms, 48 k-points, bands at 84 k-points): 8 s on 16 vCPUs (AMD EPYC).", "r²SCAN single point with band energies (16 atoms, 48 k-points, bands at 4 k-points): 10 s on 4 vCPUs (AMD EPYC).", "Together these used 6.1 vCPU-minutes."]}}